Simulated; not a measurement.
{"formula": "LaYIn4", "space_group": "Imm2", "property": "relaxed structure and formation energy", "method": {"name": "r²SCAN", "program": "dft", "known_error": "On alloys and other crystals with few anions or none in our tests, it missed measured formation enthalpies by 0.05 eV per atom and volumes by 1.5% on average. Its competing phases and elements may have used any of our builds. Put on one zero, their energies agreed within 0.13 meV per atom in nine of ten, but about one magnetic run in fifty ended in another state."}, "notes": ["A learned potential took the relaxation's first steps, and DFT finished it. No distortion of lower symmetry was looked for, except any that an order of spins or orbitals brings, so the crystal may be unstable against one.", "The hull is built from a list of measured and predicted phases of these elements, in the same method. Most of those were relaxed by a learned potential and then loosely by DFT, which in a few left the potential's cell as it was.", "In our tests the cohesive energies of 22 transition metals missed by 0.4 eV per atom on average, and a compound carries its elements' errors in proportion.", "The states at the Fermi level are averaged over about 0.1 eV.", "A label such as In1 counts that element's sites, in the structure's order.", "The formation energy is relative to double hcp La, hcp Y (ferromagnetic in r²SCAN, unlike the real metal; the moments lower that metal by about 40 meV per Y atom) and tetragonal In.", "Our list of phases has no other structure of this formula, so none was compared."], "caution": "Some of these results are doubtful; see the notes after them.", "values": {"formation_energy_eV_per_atom": -0.605, "energy_above_hull_meV_per_atom": 28, "cohesive_energy_eV_per_atom": 3.55, "band_gap_eV": 0.0, "states_at_fermi_level_per_eV_per_atom": 0.55, "unenhanced_sommerfeld_coefficient_mJ_per_K2_per_mol_of_atoms": 1.29, "density_g_per_cm3": 7.01, "volume_Å3_per_atom": 27.13, "magnetic_order": "ferromagnetic", "kind_of_order_is_decided_in_this_method": false, "net_moment_μB_per_formula_unit": 0.5, "dimensions_of_bonding": 3, "is_polar": true, "nearest_neighbours_Å": {"In–In": 2.89, "Y–In": 3.34, "La–In": 3.41}, "neighbours": {"La": "12 In (4 at 3.41, 6 at 3.43 and 2 at 3.93 Å) and 2 Y at 3.94 Å", "Y": "10 In (4 at 3.34, 2 at 3.39 and 4 at 3.47 Å) and 2 La at 3.94 Å", "In1": "4 In (2 at 2.89, 1 at 2.98 and 1 at 2.99 Å), 3 Y (1 at 3.39 and 2 at 3.47 Å) and 3 La (2 at 3.41 and 1 at 3.93 Å)", "In2": "4 In (2 at 2.89, 1 at 2.99 and 1 at 3.11 Å), 2 Y at 3.34 Å and 3 La at 3.43 Å"}, "lowest_mixture_of_other_formulas": [{"formula": "Y3In5", "space_group": "Pnma", "share_of_atoms": 0.444, "formation_energy_eV_per_atom": -0.621, "structure_is_from": "the Materials Project"}, {"formula": "LaIn2", "space_group": "Imma", "share_of_atoms": 0.333, "formation_energy_eV_per_atom": -0.67, "structure_is_from": "the Materials Project"}, {"formula": "LaIn3", "space_group": "P6_3/mmc", "share_of_atoms": 0.222, "formation_energy_eV_per_atom": -0.598, "structure_is_by_analogy": true}], "energy_above_that_mixture_meV_per_atom": 28}, "structure": {"cell": {"a": 4.713, "b": 7.548, "c": 9.15}, "sites": [["La", "2a", 0, 0, 0], ["Y", "2b", 0, 0.5, 0.1226], ["In", "4d", 0, 0.1975, 0.397], ["In", "4d", 0, 0.294, 0.7135]], "relaxed_in": "r²SCAN", "before_relaxation": {"source": "a calculated one from the Alexandria database", "space_group": "Imm2", "cell": {"a": 4.76, "b": 7.513, "c": 9.187}, "sites": [["La", "2a", 0, 0, 0], ["Y", "2b", 0, 0.5, 0.1171], ["In", "4d", 0, 0.2009, 0.3938], ["In", "4d", 0, 0.2911, 0.7114]]}}, "notes_on_the_results": {"notes": ["The magnetic order is undecided, since the lowest states are too close to rank with confidence. DFT often gives a metal weak moments that the real one lacks, so this one's may not be real."]}, "run_times": {"relaxation_and_ground_state": ["The learned potential PET-MAD, first guess at the structure, which DFT may not use (6 atoms): 12 s on 4 vCPUs (AMD EPYC).", "r²SCAN single point, 6 runs (6 atoms): from 11 s (256 k-points, light settings) to 31 s (256 k-points, spin-polarised, light settings) on 4 vCPUs (AMD EPYC), summing to 2.1 min.", "r²SCAN single point, 5 runs (spin-polarised): from 16 s to 33 s (both of those: 12 atoms, 128 k-points, light settings) on 16 vCPUs (AMD EPYC), summing to 1.8 min.", "r²SCAN relaxation (6 atoms, 288 k-points, 6 steps): 12 s on 16 vCPUs (AMD EPYC).", "r²SCAN single point with band energies (6 atoms, 576 k-points, bands at 228 k-points, spin-polarised): 34 s on 16 vCPUs (AMD EPYC).", "Together these used 50 vCPU-minutes."]}}